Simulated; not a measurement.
{"material": "amorphous Mg₀.₉Ga₀.₁O₁.₀₅ on GaN", "family": "amorphous insulators on GaN and silicon carbide", "design": {"channel": "GaN", "host": "Mg", "guest": "Ga", "share": 0.1, "nitrogen": 0}, "what": "band alignment of amorphous Mg₀.₉Ga₀.₁O₁.₀₅ on GaN(0001)", "method": "The line-up is the mean of 3 stacks in r²SCAN, and the insulator's edges are the median of 5 vibrating cells in dielectric-dependent PBE0. All were quenched with the learned potential PET-MAD. The channel's edges are HSE06's, with spin–orbit coupling. The code is our DFT code, but for the channel's lattice and spin–orbit shift and the permittivity, which are VASP's. The interfaces are abrupt, with no interlayer. A stack has a gap if r²SCAN gives it over 0.3 eV at its one k-point. The others are averaged in, and the barriers are unsound if they are the majority. VASP is version 6.6.1, in our patched build r9 for the channel, and its unpatched build for the permittivity. Stacks and cells of the glass are tested by their structures, with limits of our own, and those that fail are left out of the means. A stack fails if no chain of bonds leads through its insulator, if it holds a molecule of N₂, or if it partly crystallised. A cell of the glass fails for either of the last two reasons, and also counts as partly crystallised if neighbouring cations' bond-order vectors q₆ overlap by over 0.5 on average. One with a bond between two anions is also run in r²SCAN on 2×2×2 k-points, and fails unless it has a gap of at least 0.5 eV there. Any that fail several tests are counted under only one. The method's own check against measurements was made without these tests. The optical permittivity is from r²SCAN in VASP.", "check_against_measurements": {"summary": "Barriers for holes were compared with 18 photoemission values from three groups, mostly of simple oxides on GaN. A change of insulator within one group's values was 0.63 eV off, against 1.03 eV for predicting no change, but among the metal oxides alone it was hardly better than predicting no change. Barriers for electrons failed the same check (1.6 eV off, no better than no change), and oxynitrides, the interface's own dipole and the other properties are unchecked.", "properties": {"barrier for holes": {"bar": "missed, with an error in a change of 0.63 eV, where 0.5 was allowed and predicting no change gives 1.03", "least_change_taken_as_resolved": "0.65 eV"}}, "failed": {"barrier for electrons": "an error in a change of 1.63 eV, against a bar of 0.50 and 1.60 for predicting no change"}}, "known_limit": "Against 12 measured cases on GaN and SiC, ten of this method's conduction edges were within about 0.8 eV, as often high as low. MgO's was about 3 eV too low, and that of an oxide of Al and Ti 1.5 eV too high. So a change in the barrier for electrons between insulators was no better than predicting none.", "caveats": ["By our own rule, a cell is partly crystallised if its cations' strongest Bragg peak is over half a perfect crystal's. Glassy ones have 0.15 to 0.4 of it, and some lie between.", "The hybrid's gaps of these glasses can miss those of real films by about 2 eV either way. Silica's is 9.9 eV against a measured 8.9 (Afanas'ev and Stesmans, 2000), and MgO's barriers on GaN are 2.3 eV for holes and 0.1 for electrons, against a measured 1.2 and 2.8 (Supardan and colleagues, 2019)."], "percent_of_stacks_with_a_gap": null, "channel_gap_ev": 3.154, "values": {"electron_barrier_ev": null, "hole_barrier_ev": null, "insulator_gap_ev": 5.547, "density_g_cm3": 3.162, "optical_permittivity": 2.949}, "standard_errors_of_sampling": {"electron_barrier_ev": null, "hole_barrier_ev": null, "insulator_gap_ev": 0.044, "density_g_cm3": 0.024, "optical_permittivity": 0.006}, "tests_of_the_structures": {"stacks": {"calculated": 10, "passed": 3, "partly_crystallised": 7}, "cells_of_the_glass": {"calculated": 6, "passed": 5, "partly_crystallised": 1}}, "definitions": "The barrier for holes is the channel's valence edge less the insulator's, and that for electrons is the insulator's conduction edge less the channel's. By our own rule, the glass's valence edge passes over one filled level for every 20 anions, which in oxides usually puts it 0.2 to 0.7 eV under the highest, and with nitrogen can put it further. Its conduction edge passes over up to as many empty levels that are spread over fewer than ten atoms.", "notes_on_the_results": {"why_null": "On GaN, this method put the conduction edge about 3 eV too low for MgO, and 1.5 eV too high for an oxide of Al and Ti, so it gives no barrier for electrons for insulators like those. Values of percent_of_stacks_with_a_gap and hole_barrier_ev that aren't known to be sound are left out."}, "run_times": ["r²SCAN and HSE06 on the channel's crystal in our DFT code (4 atoms): 11 s on 16 vCPUs (Intel Xeon).", "melt, quench and vibrations of the glass with PET-MAD, 6 runs (131 atoms): 2,876 to 3,607 s each on 4 vCPUs (AMD EPYC).", "r²SCAN relaxation of the glass in our DFT code, 6 runs (131 atoms): 133 to 671 s each on 16 vCPUs (AMD EPYC, Intel Xeon).", "levels of the glass in our DFT code, once with HSE06 and twice with dielectric-dependent PBE0, 6 runs (131 atoms): 381 to 1,175 s each on 16 vCPUs (AMD EPYC).", "melt and quench of the insulator on the channel with PET-MAD, 10 runs (308 atoms): 598 to 1,970 s each on 16 vCPUs (AMD EPYC, Intel Xeon).", "r²SCAN relaxation of the stack in our DFT code, 10 runs (398 atoms): 412 to 1,269 s each on 16 vCPUs (Intel Xeon)."]}